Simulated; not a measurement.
{"formula": "CaIn2Ga4", "space_group": "Cmcm", "property": "relaxed structure and formation energy", "method": {"name": "r²SCAN", "program": "dft", "known_error": "On alloys and other crystals with few anions or none in our tests, it missed measured formation enthalpies by 0.05 eV per atom and volumes by 1.5% on average. Its competing phases and elements may have used any of our builds. Put on one zero, their energies agreed within 0.13 meV per atom in nine of ten, but about one magnetic run in fifty ended in another state."}, "notes": ["The hull is built from a list of measured and predicted phases of these elements, in the same method. Most of those were relaxed by a learned potential and then loosely by DFT, which in a few left the potential's cell as it was.", "The states at the Fermi level are averaged over about 0.1 eV.", "A label such as Ga1 counts that element's sites, in the structure's order.", "The formation energy is relative to fcc Ca, tetragonal In and α-Ga.", "Our list of phases has no other structure of this formula, so none was compared."], "values": {"formation_energy_eV_per_atom": -0.274, "energy_above_hull_meV_per_atom": 33, "cohesive_energy_eV_per_atom": 2.88, "band_gap_eV": 0.0, "states_at_fermi_level_per_eV_per_atom": 0.28, "unenhanced_sommerfeld_coefficient_mJ_per_K2_per_mol_of_atoms": 0.65, "density_g_per_cm3": 5.83, "volume_Å3_per_atom": 22.31, "magnetic_order": "none", "dimensions_of_bonding": 3, "is_polar": false, "nearest_neighbours_Å": {"Ga–Ga": 2.44, "In–Ga": 2.64, "Ca–Ga": 3.29}, "neighbours": {"Ca": "12 Ga at 3.29 to 3.38 Å and 4 In at 3.59 Å", "In": "5 Ga (1 at 2.64, 2 at 2.76 and 2 at 3.12 Å), 2 In at 3.15 Å and 2 Ca at 3.59 Å", "Ga1": "4 Ga (2 at 2.54 and 2 at 3.15 Å), 3 In (1 at 2.64 and 2 at 3.12 Å) and 2 Ca at 3.36 Å", "Ga2": "3 Ga (1 at 2.44 and 2 at 2.54 Å), 2 In at 2.76 Å and 4 Ca (1 at 3.29, 2 at 3.37 and 1 at 3.38 Å)"}, "lowest_mixture_of_other_formulas": [{"formula": "CaGa4", "space_group": "I4/mmm", "share_of_atoms": 0.714, "formation_energy_eV_per_atom": -0.422, "structure_is_from": "the Materials Project"}, {"formula": "In", "space_group": "Cmce", "share_of_atoms": 0.286, "formation_energy_eV_per_atom": -0.019, "lies_below_the_elements_reference": true, "structure_is_by_analogy": true}], "energy_above_that_mixture_meV_per_atom": 33}, "structure": {"cell": {"a": 15.991, "b": 6.208, "c": 6.292}, "sites": [["Ca", "4c", 0, 0.2496, 0.25], ["In", "8e", 0.1768, 0, 0], ["Ga", "8e", 0.342, 0, 0], ["Ga", "8g", 0.0762, 0.7415, 0.25]], "relaxed_in": "r²SCAN", "before_relaxation": {"source": "a calculated one from the Alexandria database", "space_group": "C2/c", "cell": {"a": 16.387, "b": 6.25, "c": 6.23, "beta": 90.3}, "sites": [["Ca", "4e", 0, 0.2485, 0.25], ["In", "8f", 0.1782, 0.4372, 0.4348], ["Ga", "8f", 0.076, 0.246, 0.7521], ["Ga", "8f", 0.1612, 0.0475, 0.0471]]}}, "notes_on_the_results": {"notes": ["DFT reaches this structure both by itself and after a learned potential has taken the relaxation's first steps. No distortion of lower symmetry was looked for, except any that an order of spins or orbitals brings, so the crystal may be unstable against one.", "The crystal's relaxation began in space group C2/c with 14 atoms in the primitive cell, and ended within 0.03 Å of the higher symmetry of space group Cmcm.", "No moments survive from a start with parallel spins.", "Its electrons could fill whole bands, but these overlap the next by at least 1.88 eV."]}, "run_times": {"relaxation_and_ground_state": ["The learned potential PET-MAD, first guess at the structure, which DFT may not use (14 atoms): 15 s on 4 vCPUs (AMD EPYC).", "r²SCAN single point, 3 runs (14 atoms): from 16 s (120 k-points, light settings) to 22 s (36 k-points, spin-polarised) on 4 vCPUs (AMD EPYC), summing to 58 s.", "r²SCAN single point (14 atoms, 120 k-points, spin-polarised, light settings): 10 s on 16 vCPUs (AMD EPYC).", "r²SCAN relaxation, 4 runs (14 atoms): from 9 s (60 k-points, 6 steps) to 28 s (288 k-points, 5 steps) on 16 vCPUs, summing to 83 s.", "r²SCAN single point with band energies (14 atoms, 160 k-points, bands at 225 k-points): 17 s on 16 vCPUs (AMD EPYC).", "Together these used 34 vCPU-minutes."]}}